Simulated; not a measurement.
{"formula": "RbCaGeBr5", "space_group": "C2/c", "property": "Bader charges", "method": {"name": "r²SCAN+rVV10, with Bader's analysis of the density", "program": "our DFT code", "known_error": "In our tests on over 100 crystals, our DFT code's and VASP's mean charges of an element differed by 0.01 e in the median, and by about 0.3 e at most, in perchlorates, where our DFT code's match a calculation with all the electrons."}, "notes": ["Sites are numbered by element in the order of the structure's list, and are given only where an element's atoms differ by 0.05 e or more.", "A Bader charge is not an oxidation state: in a salt it's usually smaller, and in an alloy it also counts how the atoms share the space.", "Our own script averages the atoms' charges, and gives any maximum of the density on a bond between two like atoms of a non-metal or metalloid to those atoms.", "The remaining notes are on the crystal's structure and ground state.", "The gap of a halide in r²SCAN+rVV10 is typically 25 to 35% too narrow, by our tests."], "structure": {"cell": {"a": 10.281, "b": 11.46, "c": 10.539, "beta": 114.44}, "sites": [["Rb", "4e", 0, 0.0873, 0.25], ["Ca", "4c", 0.25, 0.25, 0], ["Ge", "4e", 0, 0.4922, 0.25], ["Br", "4e", 0, 0.7891, 0.25], ["Br", "8f", 0.0264, 0.3401, 0.0839], ["Br", "8f", 0.2098, 0.0179, 0.0817]], "relaxed_in": "r²SCAN+rVV10", "starting_structure": "a calculated one from the Alexandria database"}, "values": {"mean_charges_e": {"Rb": 0.86, "Ca": 1.57, "Ge": 1.01, "Br": -0.69}, "charges_of_unlike_sites_e": {"Br1": -0.77, "Br2": -0.63, "Br3": -0.7}, "mean_basin_volumes_Å3": {"Rb": 28.3, "Ca": 14.0, "Ge": 20.3, "Br": 40.8}}, "ground_state": {"method": "r²SCAN+rVV10", "program": "our DFT code", "energy_above_hull_meV_per_atom": 64, "magnetic_order": "none"}, "notes_on_the_results": {"notes": ["The basins leave out 6% of the cell, where the density is under 0.001 electrons per bohr³."]}, "run_times": {"this_property": ["Our DFT code, r²SCAN+rVV10 single point with Bader charges (16 atoms, 96 k-points): 23 s on 16 vCPUs (Intel Xeon)."]}}